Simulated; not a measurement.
{"formula": "BaRh4O8", "space_group": "R-3m", "property": "orbital make-up of the electronic states", "method": {"name": "r²SCAN, with Löwdin's projections of the states", "program": "our DFT code", "known_error": "In our tests on 61 crystals, our DFT code and VASP agreed within 0.05 eV on a centre and 1 point on a share nine times in ten, but another choice of orbitals often changes a share by 10 to 60% of itself, and typically moves a centre by 0.1 eV, or by 0.3 for an early metal's d and 0.7 for a metal's p."}, "notes": ["Our DFT code projects the states on free atoms' orbitals, made orthogonal by Löwdin's method, and our own script averages over energy, so counts and shares are approximate.", "A shell's centre is the mean energy of the middle 80% of its filled states, over all its element's atoms, and its marks are the means around their 10% and 90% points. Its count includes its share of the bonds, so a formally empty shell has one too.", "What a shell has below the lowest energy that is counted, as in the 2s bands of N, O and F, is left out, so its count can be short.", "Energies are from the Fermi level, and states are counted down to −12 eV, or −17 for Ba 5p. A shell may have gaps between its marks, so its centre is a mean and needn't be a level. Weight in a distant band can pull a mark far out, and the centre too.", "Densities of states are of both spins, and are converged to about 5%, except beside narrow peaks and in dips. Those at the Fermi level are averaged over about 0.1 eV, so beside a steep edge they take in its tail.", "The rest of the states lies in shells that aren't named, such as most elements' outer s, or in no orbital, as between the atoms. Most metals' empty p shells aren't projected on, so their neighbours' counts and shares take in part of that weight.", "The empty d shell of Ba is projected on for the shares, and not for the counts.", "The d shell of Ba is wide enough to take in part of the neighbours' states, so its weight at the Fermi level can be too high.", "These states are calculated without spin–orbit coupling, which would split Ba 5p.", "The remaining notes are on the crystal's structure and ground state.", "Without a U, r²SCAN can turn an insulating oxide or halide with moments into a metal.", "r²SCAN can give a metal moments that are too large, or that the real one lacks, and can choose the wrong order."], "caution": "The crystal's structure or ground state is in some doubt; see the notes after the results.", "structure": {"cell": {"a": 6.131, "c": 18.284}, "sites": [["Ba", "3a", 0, 0, 0], ["Rh", "3b", 0, 0, 0.5], ["Rh", "9d", 0.5, 0, 0.5], ["O", "6c", 0, 0, 0.2169], ["O", "18h", 0.1658, 0.8342, 0.5542]], "relaxed_in": "r²SCAN", "starting_structure": "a calculated one from the Alexandria database"}, "values": {"filled_shells": {"Ba 5p": {"electrons_per_atom": 5.9, "centre_eV": -12.24, "lower_mark_eV": -12.3, "upper_mark_eV": -11.3}, "Rh 4d": {"electrons_per_atom": 7.1, "centre_eV": -2.73, "lower_mark_eV": -6.4, "upper_mark_eV": -0.4}, "O 2p": {"electrons_per_atom": 4.8, "centre_eV": -4.21, "lower_mark_eV": -6.4, "upper_mark_eV": -1.1}}, "states_at_the_fermi_level_per_eV_per_atom": 0.33, "mean_states_per_eV_per_atom_in_ranges_from_the_fermi_level": {"−1.5 to 0 eV": 1.02, "−0.3 to 0 eV": 1.01, "0 to 0.3 eV": 0.37, "0 to 1.5 eV": 0.1}, "shares_at_the_fermi_level_percent": {"Rh 4d": 60, "O 2p": 38, "Ba 5d": 1, "the rest": 2}, "states_at_the_fermi_level_per_eV_per_atom_of_its_element": {"Ba 5d": 0.022, "Rh 4d": 0.64, "O 2p": 0.2}}, "ground_state": {"method": "r²SCAN", "program": "our DFT code", "energy_above_hull_meV_per_atom": 61, "magnetic_order": "ferrimagnetic", "kind_of_order_is_decided_in_this_method": false}, "notes_on_the_results": {"notes": ["Within 1.5 eV of the Fermi level the density of states, per eV and atom and averaged over about 0.1 eV, is highest (1.63) at −1.00 eV. It stays above half of that from −1.28 to −0.08 eV. Within 1.5 eV of the Fermi level it is lowest (0.000) at +1.30 eV.", "The remaining notes are on the crystal's structure and ground state.", "The magnetic order is undecided, since the lowest states are too close to rank with confidence."]}, "run_times": {"this_property": ["Our DFT code, r²SCAN single point with density of states, 2 runs (13 atoms, 8×8×8 k-mesh, 14×14×14 k-mesh for the density of states, spin-polarised): 2.1 to 2.6 min each on 16 vCPUs (AMD EPYC).", "Of these, the runs added for the analysis of the shells (methods run: r²SCAN) used 33 vCPU-minutes.", "Of these, the runs added for the analysis of the Fermi level (methods run: r²SCAN) used 42 vCPU-minutes.", "A calculation may also rest on runs that weren't added for it."]}}